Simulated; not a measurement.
{"formula": "MgSnSiO5", "space_group": "C2/c", "property": "phonon spectrum", "method": {"name": "harmonic phonons by finite displacements in r²SCAN", "program": "Our DFT code for the forces and phonopy 4.13 for the interpolation, with our own scripts for the force constants and sums", "known_error": "In our tests of r²SCAN, 11 of 136 crystals with a measured structure had an imaginary mode, and in 7 crystals whose lowest mode was at 20i to 73i cm⁻¹, VASP's lay within 9 cm⁻¹ of it."}, "notes": ["The force constants are from frozen waves at 6 distinct wavevectors, on a superlattice that is at least 10 Å across.", "The LO–TO splitting is from Born charges and ε∞ found by perturbation theory in our DFT code with r²SCAN.", "The optical frequencies at Γ are without the shift of the longitudinal modes.", "The zone's boundary is listed only where a wave doubles the cell.", "The dispersion's lines are in the reciprocal axes of the conventional cell, and run from Γ up to the wave that doubles the primitive cell. A point with * is interpolated, which is least sure for the lowest branches, and can make a real mode imaginary. At ζ = 0 the longitudinal modes have their shift for that direction.", "A negative frequency is an imaginary one.", "Wavevectors q are in the reciprocal axes of the conventional cell. After ≡ comes the shortest equivalent one.", "The values leave out spin–orbit coupling.", "The remaining notes are on the crystal's structure and ground state.", "The gap in r²SCAN is typically 20 to 30% too narrow, by our tests."], "caution": "Some of these results are doubtful; see the notes after them.", "values": {"has_imaginary_modes": true, "most_imaginary_frequency_cm-1": -101, "most_imaginary_at": "q = (1, 0, 0) ≡ (0, 1, 0)", "highest_frequency_cm-1": 1044, "optical_frequencies_at_gamma_cm-1": [-82, 43, 49, 94, 109, 152, 175, 179, 201, 202, 222, 228, 248, 277, 298, 313, 318, 318, 322, 333, 354, 357, 360, 376, 420, 470, 476, 501, 551, 557, 560, 573, 581, 601, 601, 672, 700, 882, 889, 890, 898, 929, 933, 948, 980], "highest_longitudinal_frequency_at_gamma_cm-1": 1044, "frequencies_at_zone_boundary_cm-1": {"q = (1, 0, 0) ≡ (0, 1, 0)": [-101, -5, 85, 94, 130, 149, 156, 173, 188, 196, 210, 215, 222, 222, 226, 258, 260, 266, 308, 310, 316, 330, 342, 359, 365, 370, 380, 408, 498, 519, 525, 535, 550, 551, 584, 588, 601, 615, 670, 702, 885, 885, 888, 897, 945, 953, 978, 1038], "q = (1/2, 1/2, 0)": [-61, -31, 76, 79, 104, 114, 141, 165, 180, 188, 192, 193, 218, 229, 231, 260, 265, 267, 288, 289, 301, 352, 357, 358, 373, 384, 386, 388, 496, 502, 512, 540, 553, 571, 578, 588, 592, 630, 682, 699, 879, 887, 905, 915, 929, 944, 963, 1031], "q = (1/2, 1/2, 1/2)": [-58, -55, 83, 95, 114, 139, 156, 163, 165, 171, 178, 197, 203, 228, 252, 260, 274, 278, 296, 297, 322, 328, 347, 356, 360, 374, 382, 395, 498, 498, 511, 529, 561, 573, 578, 584, 612, 613, 688, 712, 881, 885, 904, 912, 926, 946, 956, 1029], "q = (0, 0, 1/2)": [-40, -40, 85, 85, 94, 94, 128, 128, 167, 167, 185, 185, 206, 206, 230, 230, 296, 296, 310, 310, 337, 337, 356, 356, 359, 359, 399, 399, 473, 473, 533, 533, 558, 558, 578, 578, 602, 602, 709, 709, 885, 885, 895, 895, 941, 941, 997, 997], "q = (1, 0, 1/2) ≡ (0, 1, 1/2)": [20, 20, 105, 105, 142, 142, 168, 168, 181, 181, 189, 189, 228, 228, 248, 248, 276, 276, 302, 302, 322, 322, 347, 347, 364, 364, 400, 400, 514, 514, 527, 527, 552, 552, 583, 583, 601, 601, 690, 690, 885, 885, 893, 893, 951, 951, 1002, 1002]}, "dispersion_cm-1": {"(ζ, 0, 0)": {"ζ = 0": [-82, 0, 0, 0, 49, 79, 95, 112, 152, 175, 184, 202, 222, 228, 248, 249, 277, 313, 316, 318, 322, 325, 333, 357, 360, 376, 420, 433, 470, 476, 502, 551, 557, 560, 573, 601, 601, 601, 672, 700, 882, 889, 898, 923, 933, 948, 980, 1003], "ζ = 1/2*": [-55, -30, 68, 97, 112, 144, 150, 161, 170, 172, 195, 204, 216, 220, 230, 236, 262, 264, 300, 317, 339, 341, 345, 354, 370, 371, 387, 399, 496, 504, 504, 535, 547, 559, 583, 584, 607, 620, 683, 699, 876, 896, 910, 911, 924, 946, 987, 1007], "ζ = 1": [-101, -5, 85, 94, 130, 149, 156, 173, 188, 196, 210, 215, 222, 222, 226, 258, 260, 266, 308, 310, 316, 330, 342, 359, 365, 370, 380, 408, 498, 519, 525, 535, 550, 551, 584, 588, 601, 615, 670, 702, 885, 885, 888, 897, 945, 953, 978, 1038]}, "(0, ζ, 0)": {"ζ = 0": [-82, 0, 0, 0, 43, 49, 101, 109, 152, 175, 179, 201, 202, 222, 239, 262, 277, 298, 313, 318, 318, 322, 339, 354, 360, 365, 376, 424, 470, 501, 537, 551, 557, 566, 573, 581, 601, 640, 672, 700, 882, 890, 898, 903, 929, 933, 980, 1044], "ζ = 1/2*": [-92, -42, 61, 62, 121, 136, 142, 145, 167, 183, 198, 205, 208, 220, 226, 246, 264, 278, 283, 308, 325, 333, 348, 358, 367, 376, 383, 404, 496, 501, 528, 544, 558, 565, 579, 588, 595, 627, 671, 701, 883, 887, 896, 898, 935, 956, 967, 1042], "ζ = 1": [-101, -5, 85, 94, 130, 149, 156, 173, 188, 196, 210, 215, 222, 222, 226, 258, 260, 266, 308, 310, 316, 330, 342, 359, 365, 370, 380, 408, 498, 519, 525, 535, 550, 551, 584, 588, 601, 615, 670, 702, 885, 885, 888, 897, 945, 953, 978, 1038]}, "(0, 0, ζ)": {"ζ = 0": [-82, 0, 0, 0, 49, 95, 95, 133, 152, 175, 198, 202, 213, 228, 240, 248, 277, 313, 318, 318, 322, 333, 341, 357, 360, 360, 376, 420, 470, 476, 525, 551, 557, 560, 573, 582, 601, 601, 672, 744, 882, 889, 891, 898, 933, 948, 980, 1010], "ζ = 1/4*": [-73, 43, 44, 62, 78, 92, 116, 121, 149, 174, 196, 200, 212, 222, 228, 236, 293, 302, 308, 317, 332, 337, 345, 357, 359, 361, 383, 414, 471, 475, 526, 544, 558, 559, 576, 580, 601, 602, 683, 734, 882, 889, 892, 897, 935, 946, 986, 1007], "ζ = 1/2": [-40, -40, 85, 85, 94, 94, 128, 128, 167, 167, 185, 185, 206, 206, 230, 230, 296, 296, 310, 310, 337, 337, 356, 356, 359, 359, 399, 399, 473, 473, 533, 533, 558, 558, 578, 578, 602, 602, 709, 709, 885, 885, 895, 895, 941, 941, 997, 997]}}, "density_of_states": {"bin_width_cm-1": 100, "percent_of_modes": [5, 16, 15, 18, 3, 15, 6, 2, 6, 9, 2], "percent_imaginary": 3.2}, "mean_frequency_cm-1": null, "zero_point_energy_meV_per_atom": null, "vibrational_entropy_J_per_K_mol_atoms": null, "isochoric_heat_capacity_J_per_K_mol_atoms": null}, "structure": {"cell": {"a": 6.547, "b": 8.45, "c": 7.184, "beta": 113.54}, "sites": [["Mg", "4e", 0, 0.3377, 0.25], ["Sn", "4a", 0, 0, 0], ["Si", "4e", 0, 0.6755, 0.25], ["O", "4e", 0, 0.1038, 0.25], ["O", "8f", 0.1272, 0.2118, 0.6455], ["O", "8f", 0.1662, 0.4491, 0.9145]], "relaxed_in": "r²SCAN", "starting_structure": "a calculated one from the Alexandria database"}, "ground_state": {"method": "r²SCAN", "program": "our DFT code", "energy_above_hull_meV_per_atom": 89, "magnetic_order": "none"}, "notes_on_the_results": {"notes": ["There are imaginary modes at 5 of the 6 wavevectors that were calculated. The lowest calculated mode is 101i cm⁻¹ at the zone-boundary point q = (1, 0, 0) ≡ (0, 1, 0). It has 58% of its kinetic energy on Mg and 34% on O, and moves the atoms mostly along c. Mg moves furthest. So the crystal would distort at 0 K, unless zero-point motion prevents it. Heat can make such a structure stable, which harmonic phonons can't show.", "The sums over the modes don't count as values, since they need every mode to be real. With every imaginary mode, which is 3.2% of all, taken as a real one of the same size, the sums over the zone give a mean frequency of 435 cm⁻¹, a zero-point energy of 80.9 meV per atom, and at 298 K an entropy of 17.9 and a heat capacity of 17.3 J/(K·mol of atoms). The lowest gap in the spectrum runs from 432 to 470 cm⁻¹."]}, "run_times": {"this_property": ["Our DFT code, r²SCAN single point, 31 runs (16 atoms, 64 k-points): 16 to 21 s each on 4 vCPUs (Intel Xeon), summing to 10 min.", "Our DFT code, r²SCAN single point, 92 runs (32 atoms, 32 k-points): 10 to 29 s each on 16 vCPUs (Intel Xeon), summing to 24 min.", "Our DFT code, r²SCAN DFPT permittivity and Born charges with their ground state (16 atoms, 48 k-points, further k-points of its own for the field's response): 21 s on 16 vCPUs (Intel Xeon).", "phonopy, phonon spectrum and thermal properties from given force constants (16 atoms): 7 s on 4 vCPUs (AMD EPYC).", "phonopy, phonon density of states from given force constants (16 atoms): 3 s on 4 vCPUs (AMD EPYC).", "phonopy, phonon dispersion from given force constants (16 atoms): 2 s on 4 vCPUs (AMD EPYC).", "Together these used 7.2 vCPU-hours."]}}